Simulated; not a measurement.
{"material": "Ag(111) on La-ended La₂SiO₅(010) (X1 oxyorthosilicate structure)", "family": "metal films on oxides and halides", "design": {"metal": "Ag(111)", "substrate": "La2SiO5(010):La"}, "interface": "Ag(111) on La-ended La₂SiO₅(010) (X1 oxyorthosilicate structure)", "metal_structure": "fcc", "model": "A clean film on a clean face, at 0 K. It is strained to a common cell with at least six of its atoms to a layer, and never to a smaller one or a multiple of that, even where the two lattices match, so it usually meets the face at many different sites. The work of adhesion is the work to part them, or twice the metal's surface energy if that is less. The contact angle follows from it by the Young–Dupré equation.", "method": "r²SCAN+rVV10 with PAW at 450 eV, in the DFT code. The learned potential PET-MAD searched for the face's reconstruction and the film's placing, and DFT relaxed the lowest that it found, with the ceramic's lower half held and the film's outer layers rigid. There is no dipole correction. Each material's crystal and surface energy, and an insulator's band edges, were calculated once beforehand, and aren't among this design's timed runs.", "check_against_measurements": {"summary": "The work of adhesion was compared with published wetting, mostly read at second hand (Harding 1970, Ogino 1973, Li 1992, Gladkikh 2015, and others). Nearly all is of liquid drops, whose works were divided by 0.78, the median ratio of the liquids' measured tensions to the calculated surface energies. On 46 pairs, changes were 0.73 J/m² off, against 0.84 for predicting none, but changes of substrate alone were no better than predicting none, and Fe, Co and Ni on silica came out about 1 J/m² too low. So the least change is supported only for a change of metal. A single contact angle, fitted to all pairs, does better, at 0.60. Pairs that reacted in the laboratory were left out, though some are allowed here, such as Ti on MgO. The angle was not scored, and the height and the barrier are unchecked. Three pairs that were found later, on Y₂O₃ and BaTiO₃, were missed by 0.4 to 0.6 J/m², and leave those figures nearly as they are. Only 16 of the listed crystals were compared, so the rest are unchecked, as are films of Sb, Bi and compounds.", "properties": {"work of adhesion": {"bar": "missed, with an error in a change of 0.73 J/m² where at most 0.45 was allowed, and 73% of signs right where 80% were needed", "least_change_taken_as_resolved": "0.8 J/m²"}}, "failed": {"a work of adhesion's change between two substrates": "an error in a change of 0.68 J/m², against a bar of 0.45 and 0.60 for predicting no change"}}, "warnings": ["This face's ending names its highest atoms, or an ionic crystal's highest cation, which needn't make up its whole outer plane.", "To fit the cell, the film is strained by over 7% in one direction, far more than a thick film would hold. The work to part is that strained film's, while the metal's surface energy, which sets the contact angle and caps the work of adhesion, is the unstrained one."], "work_of_adhesion_J_per_m2": 0.65, "work_to_part_J_per_m2": 0.65, "work_to_part_before_sides_relax_J_per_m2": 0.85, "work_to_part_by_PET_MAD_J_per_m2": 0.39, "given_back_as_sides_relax_J_per_m2": {"film": 0.14, "ceramic": 0.06}, "contact_angle_degrees": 118, "metal_surface_energy_J_per_m2": 1.24, "ceramic_surface_energy_mean_of_both_faces_J_per_m2": 1.41, "first_layer_above_highest_ceramic_atom_angstrom": 2.42, "first_layer_to_nearest_ceramic_atom": {"Ag–La": {"least_angstrom": 3.09, "mean_angstrom": 3.66, "film_atoms": 17, "film_atoms_near_the_least": 6, "near_means_within_angstrom": 0.35}, "Ag–O": {"least_angstrom": 2.24, "mean_angstrom": 3.26, "film_atoms": 17, "film_atoms_near_the_least": 4, "near_means_within_angstrom": 0.35}, "Ag–Si": {"least_angstrom": 4.55, "mean_angstrom": 5.67, "film_atoms": 17, "film_atoms_near_the_least": 1, "near_means_within_angstrom": 0.35}}, "in_the_top_angstrom_of_a_cell_of_the_bare_face": "2 La and 4 O", "area_angstrom2": 123.8, "film_principal_strains": [0.0857, -0.067], "angle_as_laid_between_film_shortest_in_plane_bond_and_face_shortest_repeat_degrees": 9.6, "k_mesh": [3, 2, 1], "electron_barrier_with_HSE06_edges_eV": 2.81, "ceramic_HSE06_gap_on_its_mesh_eV": 6.28, "barrier_range_over_the_middle_atoms_eV": 0.71, "barrier_definition": "The bulk's HSE06 conduction edge, lined up on the electrostatic potential at the slab's middle atoms, less the slab's r²SCAN+rVV10 Fermi level. The range is the span of those atoms' line-ups. That span is between single sites of a thin, relaxed slab, and isn't the mean's error. In 173 test designs the innermost atoms alone moved the mean by at most about 0.25 eV.", "bulk_HSE06_and_r2SCAN_edges_seconds_on_16_CPUs": 377, "crystals": ["La₂SiO₅ is indexed in P21/c, with a = 9.288 Å, b = 7.463 Å, c = 7.031 Å, β = 108.5°, as DFT relaxed it. It started from the Materials Project's entry mp-5152, which PET-MAD relaxed first."], "structure_relaxed_by_PET_MAD": {"cell_angstrom": [[-4.079, 8.806, 0.0], [-9.984, -8.806, 0.0], [0.0, 0.0, 35.066]], "elements": ["La", "La", "O", "O", "O", "O", "La", "La", "O", "O", "O", "O", "La", "La", "O", "O", "O", "O", "La", "La", "Si", "Si", "O", "O", "O", "O", "O", "O", "O", "O", "Si", "Si", "La", "La", "O", "O", "O", "O", "La", "La", "O", "O", "O", "O", "La", "La", "O", "O", "O", "O", "La", "La", "Si", "Si", "O", "O", "O", "O", "O", "O", "O", "O", "Si", "Si", "La", "La", "O", "O", "O", "O", "La", "La", "O", "O", "O", "O", "La", "La", "O", "O", "O", "O", "La", "La", "Si", "Si", "O", "O", "O", "O", "O", "O", "O", "O", "Si", "Si", "La", "La", "O", "O", "O", "O", "La", "La", "O", "O", "O", "O", "La", "La", "O", "O", "O", "O", "La", "La", "Si", "Si", "O", "O", "O", "O", "O", "O", "O", "O", "Si", "Si", "Ag", "Ag", "Ag", "Ag", "Ag", "Ag", "Ag", "Ag", "Ag", "Ag", "Ag", "Ag", "Ag", "Ag", "Ag", "Ag", "Ag", "Ag", "Ag", "Ag", "Ag", "Ag", "Ag", "Ag", "Ag", "Ag", "Ag", "Ag", "Ag", "Ag", "Ag", "Ag", "Ag", "Ag", "Ag", "Ag", "Ag", "Ag", "Ag", "Ag", "Ag", "Ag", "Ag", "Ag", "Ag", "Ag", "Ag", "Ag", "Ag", "Ag", "Ag", "Ag", "Ag", "Ag", "Ag", "Ag", "Ag", "Ag", "Ag", "Ag", "Ag", "Ag", "Ag", "Ag", "Ag", "Ag", "Ag", "Ag"], "positions_angstrom": [[-6.784, -4.127, 19.809], [-3.81, 4.709, 19.837], [-4.524, -3.328, 19.801], [-11.551, -3.269, 19.674], [-5.914, 3.689, 19.984], [-8.757, -5.436, 19.656], [-4.612, -1.111, 19.608], [-11.662, -1.059, 19.524], [-9.907, 0.544, 18.776], [-2.899, 0.508, 18.745], [-3.953, 7.23, 19.793], [-6.853, -1.649, 19.86], [-5.151, 7.661, 17.874], [-8.08, -1.118, 17.98], [-9.607, 3.233, 18.163], [-2.601, 3.213, 18.191], [-7.887, -3.435, 17.87], [-4.914, 5.332, 17.879], [-7.212, 4.286, 18.309], [-10.186, -4.519, 18.216], [-9.66, 1.679, 17.659], [-2.643, 1.669, 17.66], [-3.286, -2.037, 17.567], [-10.28, -1.958, 17.496], [-5.649, -1.008, 17.296], [-12.683, -1.018, 17.239], [-8.26, 1.261, 16.892], [-1.242, 1.272, 16.88], [-10.803, 1.703, 16.456], [-3.78, 1.714, 16.453], [-4.464, -1.808, 16.445], [-11.48, -1.803, 16.395], [-6.949, -4.62, 16.098], [-3.993, 4.176, 16.095], [-6.242, 3.334, 16.074], [-9.197, -5.46, 16.049], [-4.853, -3.315, 15.968], [-11.844, -3.339, 15.983], [-8.983, -7.826, 15.757], [-6.036, 0.966, 15.758], [-4.805, 7.978, 15.127], [-7.75, -0.825, 15.121], [-4.108, -0.872, 15.178], [-11.181, -0.892, 15.096], [-9.56, 0.96, 14.366], [-2.531, 0.966, 14.368], [-8.126, -3.362, 14.258], [-5.178, 5.445, 14.268], [-9.725, 3.336, 14.206], [-2.695, 3.336, 14.197], [-7.503, 4.308, 14.3], [-10.449, -4.496, 14.276], [-4.995, 7.014, 13.845], [-7.942, -1.792, 13.842], [-7.356, 1.798, 13.771], [-10.309, -7.012, 13.769], [-11.916, 1.182, 13.523], [-4.889, 1.169, 13.525], [-2.161, -1.228, 12.948], [-9.186, -1.229, 12.941], [-6.702, -1.819, 12.766], [-3.756, 6.986, 12.768], [-9.089, -7.032, 12.667], [-6.136, 1.774, 12.667], [-6.604, -4.287, 12.341], [-3.652, 4.519, 12.341], [-4.338, -3.4, 12.32], [-11.37, -3.4, 12.32], [-5.952, 3.354, 12.268], [-8.905, -5.452, 12.268], [-4.502, -0.974, 12.122], [-11.533, -0.974, 12.122], [-10.022, 0.889, 11.376], [-2.99, 0.889, 11.376], [-9.37, -7.949, 11.379], [-6.418, 0.857, 11.379], [-5.06, 7.651, 10.564], [-8.013, -1.155, 10.564], [-9.311, 3.325, 10.448], [-2.279, 3.325, 10.448], [-7.836, -3.524, 10.501], [-4.884, 5.282, 10.501], [-7.174, 4.609, 10.467], [-10.127, -4.197, 10.467], [-9.661, 1.766, 10.079], [-2.63, 1.766, 10.079], [-3.204, -1.723, 9.864], [-10.235, -1.723, 9.864], [-5.644, -1.216, 10.015], [-12.676, -1.216, 10.015], [-8.483, 0.983, 9.232], [-1.452, 0.983, 9.232], [-10.855, 1.915, 8.947], [-3.824, 1.915, 8.947], [-4.551, -1.702, 8.93], [-11.583, -1.702, 8.93], [-6.79, -4.425, 8.369], [-3.837, 4.381, 8.369], [-6.275, 3.578, 8.479], [-9.228, -5.228, 8.479], [-4.596, -3.222, 8.367], [-11.627, -3.222, 8.367], [-9.043, -7.524, 8.968], [-6.09, 1.282, 8.968], [-4.46, 6.842, 8.183], [-7.412, -1.964, 8.183], [-4.664, -0.582, 7.728], [-11.696, -0.582, 7.728], [-9.475, 0.858, 6.802], [-2.443, 0.858, 6.802], [-7.882, -3.72, 6.354], [-4.929, 5.086, 6.354], [-9.086, 3.192, 6.811], [-2.054, 3.192, 6.811], [-7.34, 4.484, 6.644], [-10.292, -4.322, 6.644], [-4.742, 6.706, 6.583], [-7.695, -2.1, 6.583], [-6.774, 0.803, 6.786], [-9.726, -8.003, 6.786], [-11.446, 0.568, 5.5], [-4.415, 0.568, 5.5], [-2.007, -1.347, 6.141], [-9.038, -1.347, 6.141], [-6.294, -1.573, 5.8], [-13.325, -1.573, 5.8], [-12.601, -0.184, 6.276], [-5.57, -0.184, 6.276], [-10.555, 7.271, 22.461], [-8.534, 5.286, 22.45], [-6.669, 3.234, 22.115], [-9.131, 9.845, 22.505], [-11.875, 4.68, 22.744], [-9.918, 2.737, 22.5], [-12.192, 9.485, 22.414], [-14.782, 4.133, 22.537], [-13.019, 2.179, 21.493], [-11.33, 0.234, 22.576], [-13.564, 6.911, 22.466], [-16.175, 1.555, 22.096], [-14.26, -0.477, 21.924], [-16.512, 6.331, 22.656], [-7.26, 7.838, 22.584], [-15.433, -3.0, 22.626], [-17.74, 3.65, 22.777], [-10.591, 9.092, 24.838], [-8.766, 7.075, 24.834], [-6.938, 5.043, 24.851], [-9.353, 11.668, 24.868], [-11.86, 6.537, 24.89], [-9.982, 4.508, 24.857], [-8.155, 2.471, 24.709], [-14.868, 6.039, 24.889], [-13.172, 3.905, 24.979], [-11.306, 1.943, 24.862], [-13.599, 8.671, 24.828], [-16.039, 3.303, 24.94], [-14.107, 1.45, 23.987], [-12.618, -0.672, 24.918], [-17.42, 0.861, 24.837], [-15.482, -1.088, 24.808], [-17.917, 5.448, 24.954], [-10.667, 10.898, 27.213], [-8.88, 8.826, 27.213], [-7.093, 6.754, 27.213], [-5.306, 4.682, 27.213], [-11.949, 8.308, 27.213], [-10.162, 6.236, 27.213], [-8.375, 4.164, 27.213], [-15.018, 7.79, 27.213], [-13.231, 5.718, 27.213], [-11.444, 3.646, 27.213], [-9.657, 1.574, 27.213], [-16.3, 5.2, 27.213], [-14.513, 3.128, 27.213], [-12.726, 1.056, 27.213], [-17.582, 2.61, 27.213], [-15.795, 0.538, 27.213], [-14.008, -1.534, 27.213], [-10.33, 7.791, 29.566], [-8.544, 5.719, 29.566], [-6.757, 3.647, 29.566], [-9.048, 10.381, 29.566], [-11.612, 5.201, 29.566], [-9.826, 3.129, 29.566], [-12.117, 9.863, 29.566], [-14.681, 4.683, 29.566], [-12.894, 2.611, 29.566], [-11.108, 0.539, 29.566], [-13.399, 7.273, 29.566], [-15.963, 2.093, 29.566], [-14.176, 0.021, 29.566], [-16.468, 6.755, 29.566], [-7.262, 8.309, 29.566], [-15.458, -2.569, 29.566], [-17.75, 4.165, 29.566]]}, "structure_relaxed_by_DFT": {"cell_angstrom": [[-4.079, 8.806, 0.0], [-9.984, -8.806, 0.0], [0.0, 0.0, 35.066]], "elements": ["La", "La", "O", "O", "O", "O", "La", "La", "O", "O", "O", "O", "La", "La", "O", "O", "O", "O", "La", "La", "Si", "Si", "O", "O", "O", "O", "O", "O", "O", "O", "Si", "Si", "La", "La", "O", "O", "O", "O", "La", "La", "O", "O", "O", "O", "La", "La", "O", "O", "O", "O", "La", "La", "Si", "Si", "O", "O", "O", "O", "O", "O", "O", "O", "Si", "Si", "La", "La", "O", "O", "O", "O", "La", "La", "O", "O", "O", "O", "La", "La", "O", "O", "O", "O", "La", "La", "Si", "Si", "O", "O", "O", "O", "O", "O", "O", "O", "Si", "Si", "La", "La", "O", "O", "O", "O", "La", "La", "O", "O", "O", "O", "La", "La", "O", "O", "O", "O", "La", "La", "Si", "Si", "O", "O", "O", "O", "O", "O", "O", "O", "Si", "Si", "Ag", "Ag", "Ag", "Ag", "Ag", "Ag", "Ag", "Ag", "Ag", "Ag", "Ag", "Ag", "Ag", "Ag", "Ag", "Ag", "Ag", "Ag", "Ag", "Ag", "Ag", "Ag", "Ag", "Ag", "Ag", "Ag", "Ag", "Ag", "Ag", "Ag", "Ag", "Ag", "Ag", "Ag", "Ag", "Ag", "Ag", "Ag", "Ag", "Ag", "Ag", "Ag", "Ag", "Ag", "Ag", "Ag", "Ag", "Ag", "Ag", "Ag", "Ag", "Ag", "Ag", "Ag", "Ag", "Ag", "Ag", "Ag", "Ag", "Ag", "Ag", "Ag", "Ag", "Ag", "Ag", "Ag", "Ag", "Ag"], "positions_angstrom": [[-6.765, -4.118, 19.771], [-3.798, 4.728, 19.794], [-4.485, -3.305, 19.86], [-11.508, -3.271, 19.741], [-5.878, 3.667, 19.969], [-8.753, -5.391, 19.758], [-4.633, -1.088, 19.568], [-11.648, -1.067, 19.521], [-9.893, 0.526, 18.76], [-2.893, 0.519, 18.747], [-3.93, 7.239, 19.791], [-6.856, -1.647, 19.803], [-5.161, 7.674, 17.879], [-8.095, -1.141, 17.902], [-9.581, 3.226, 18.16], [-2.575, 3.223, 18.173], [-7.898, -3.464, 17.85], [-4.934, 5.345, 17.862], [-7.196, 4.29, 18.299], [-10.162, -4.538, 18.242], [-9.641, 1.669, 17.652], [-2.627, 1.671, 17.652], [-3.3, -2.035, 17.549], [-10.298, -1.998, 17.487], [-5.652, -0.991, 17.255], [-12.684, -1.005, 17.232], [-8.244, 1.249, 16.88], [-1.225, 1.26, 16.882], [-10.791, 1.696, 16.454], [-3.769, 1.711, 16.448], [-4.465, -1.806, 16.411], [-11.492, -1.807, 16.38], [-6.944, -4.648, 16.083], [-3.992, 4.166, 16.087], [-6.249, 3.33, 16.086], [-9.201, -5.478, 16.062], [-4.857, -3.324, 15.963], [-11.872, -3.338, 15.96], [-8.982, -7.841, 15.738], [-6.031, 0.967, 15.742], [-4.83, 7.968, 15.142], [-7.777, -0.838, 15.139], [-4.116, -0.882, 15.135], [-11.182, -0.888, 15.088], [-9.553, 0.954, 14.361], [-2.525, 0.959, 14.362], [-8.137, -3.376, 14.263], [-5.19, 5.432, 14.269], [-9.726, 3.336, 14.19], [-2.698, 3.339, 14.186], [-7.5, 4.304, 14.291], [-10.45, -4.502, 14.275], [-5.001, 7.005, 13.849], [-7.949, -1.802, 13.849], [-7.354, 1.798, 13.774], [-10.308, -7.012, 13.771], [-11.916, 1.173, 13.52], [-4.888, 1.163, 13.521], [-2.158, -1.23, 12.94], [-9.185, -1.232, 12.937], [-6.698, -1.823, 12.783], [-3.75, 6.983, 12.784], [-9.089, -7.032, 12.667], [-6.136, 1.774, 12.667], [-6.604, -4.287, 12.341], [-3.652, 4.519, 12.341], [-4.338, -3.4, 12.32], [-11.37, -3.4, 12.32], [-5.952, 3.354, 12.268], [-8.905, -5.452, 12.268], [-4.502, -0.974, 12.122], [-11.533, -0.974, 12.122], [-10.022, 0.889, 11.376], [-2.99, 0.889, 11.376], [-9.37, -7.949, 11.379], [-6.418, 0.857, 11.379], [-5.06, 7.651, 10.564], [-8.013, -1.155, 10.564], [-9.311, 3.325, 10.448], [-2.279, 3.325, 10.448], [-7.836, -3.524, 10.501], [-4.884, 5.282, 10.501], [-7.174, 4.609, 10.467], [-10.127, -4.197, 10.467], [-9.661, 1.766, 10.079], [-2.63, 1.766, 10.079], [-3.204, -1.723, 9.864], [-10.235, -1.723, 9.864], [-5.644, -1.216, 10.015], [-12.676, -1.216, 10.015], [-8.483, 0.983, 9.232], [-1.452, 0.983, 9.232], [-10.855, 1.915, 8.947], [-3.824, 1.915, 8.947], [-4.551, -1.702, 8.93], [-11.583, -1.702, 8.93], [-6.79, -4.425, 8.369], [-3.837, 4.381, 8.369], [-6.275, 3.578, 8.479], [-9.228, -5.228, 8.479], [-4.596, -3.222, 8.367], [-11.627, -3.222, 8.367], [-9.043, -7.524, 8.968], [-6.09, 1.282, 8.968], [-4.46, 6.842, 8.183], [-7.412, -1.964, 8.183], [-4.664, -0.582, 7.728], [-11.696, -0.582, 7.728], [-9.475, 0.858, 6.802], [-2.443, 0.858, 6.802], [-7.882, -3.72, 6.354], [-4.929, 5.086, 6.354], [-9.086, 3.192, 6.811], [-2.054, 3.192, 6.811], [-7.34, 4.484, 6.644], [-10.292, -4.322, 6.644], [-4.742, 6.706, 6.583], [-7.695, -2.1, 6.583], [-6.774, 0.803, 6.786], [-9.726, -8.003, 6.786], [-11.446, 0.568, 5.5], [-4.415, 0.568, 5.5], [-2.007, -1.347, 6.141], [-9.038, -1.347, 6.141], [-6.294, -1.573, 5.8], [-13.325, -1.573, 5.8], [-12.601, -0.184, 6.276], [-5.57, -0.184, 6.276], [-10.539, 7.248, 22.411], [-8.512, 5.27, 22.338], [-6.654, 3.187, 22.107], [-9.112, 9.792, 22.496], [-11.835, 4.667, 22.702], [-9.899, 2.702, 22.463], [-12.185, 9.455, 22.393], [-14.757, 4.138, 22.46], [-12.958, 2.182, 21.626], [-11.264, 0.182, 22.556], [-13.533, 6.87, 22.488], [-16.097, 1.55, 22.162], [-14.207, -0.492, 22.002], [-16.497, 6.28, 22.59], [-7.218, 7.823, 22.543], [-15.414, -3.038, 22.576], [-17.755, 3.597, 22.718], [-10.596, 9.083, 24.767], [-8.768, 7.078, 24.736], [-6.973, 5.024, 24.754], [-9.37, 11.663, 24.789], [-11.848, 6.532, 24.813], [-9.958, 4.506, 24.754], [-8.168, 2.446, 24.671], [-14.873, 6.023, 24.817], [-13.18, 3.913, 24.881], [-11.325, 1.938, 24.78], [-13.597, 8.668, 24.781], [-16.05, 3.333, 24.838], [-14.149, 1.41, 24.138], [-12.62, -0.729, 24.818], [-17.414, 0.874, 24.772], [-15.512, -1.125, 24.756], [-17.932, 5.437, 24.856], [-10.687, 10.922, 27.087], [-8.9, 8.85, 27.087], [-7.113, 6.778, 27.087], [-5.326, 4.706, 27.087], [-11.969, 8.332, 27.087], [-10.182, 6.26, 27.087], [-8.395, 4.188, 27.087], [-15.038, 7.814, 27.087], [-13.251, 5.742, 27.087], [-11.464, 3.67, 27.087], [-9.677, 1.598, 27.087], [-16.32, 5.224, 27.087], [-14.533, 3.152, 27.087], [-12.746, 1.08, 27.087], [-17.602, 2.634, 27.087], [-15.815, 0.562, 27.087], [-14.028, -1.51, 27.087], [-10.35, 7.814, 29.44], [-8.563, 5.742, 29.44], [-6.776, 3.67, 29.44], [-9.068, 10.404, 29.44], [-11.632, 5.224, 29.44], [-9.845, 3.152, 29.44], [-12.137, 9.886, 29.44], [-14.701, 4.706, 29.44], [-12.914, 2.634, 29.44], [-11.128, 0.562, 29.44], [-13.419, 7.296, 29.44], [-15.983, 2.116, 29.44], [-14.196, 0.044, 29.44], [-16.488, 6.778, 29.44], [-7.281, 8.332, 29.44], [-15.478, -2.546, 29.44], [-17.77, 4.188, 29.44]]}, "run_times": ["search of a film's placings with PET-MAD (196 atoms): 172 s on 16 vCPUs (Intel Xeon).", "r²SCAN+rVV10 relaxation of a slab, 5 runs (68 to 196 atoms): 106 to 807 s each on 16 vCPUs (AMD EPYC, Intel Xeon).", "r²SCAN+rVV10 levels of a slab (196 atoms): 433 s on 16 vCPUs (Intel Xeon)."]}